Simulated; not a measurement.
{"material": "amorphous Si₇₂Y₂₈ oxynitride with 52% N", "nominal_atomic_percent": {"N": 31.0, "O": 28.62, "Si": 29.08, "Y": 11.31}, "how_its_cells_were_made": "The learned potential PET-MAD-S 1.6 cooled 6 melts of about 102 atoms (starting temperature 3900 to 4200 K) at 85 to 92 K/ps, with its pressure corrected to DFT's, to 45% of their starting temperature, and then to 300 K in a few ps. VASP, in r²SCAN+rVV10 without spin, then relaxed each glass's atoms and volume at 0 K. Springs kept the hot anions from pairing. So fast a quench leaves more disorder than a real glass has, and the composition may really crystallise or unmix.", "cell": "Number 1 of 6. One cell's values scatter about the glass's.", "atoms_in_the_cell": {"N": 31, "O": 28, "Si": 29, "Y": 11}, "structure": {"method": "A learned potential's quench, last relaxed in r²SCAN+rVV10 by our DFT code.", "cubic_cell_side_angstrom": 10.717, "positions_angstrom": {"N": [[1.12, 2.25, 4.19], [4.05, 10.38, 4.13], [0.61, 10.56, 10.54], [5.67, 3.68, 0.99], [5.11, 2.95, 8.14], [8.96, 7.96, 1.89], [5.44, 0.74, 1.77], [9.46, 1.56, 5.32], [10.5, 0.81, 7.91], [7.89, 2.41, 7.59], [6.66, 1.59, 10.08], [4.68, 5.68, 2.8], [1.83, 0.03, 5.94], [1.18, 6.72, 6.51], [6.12, 8.56, 5.96], [7.37, 4.3, 9.52], [6.89, 10.38, 7.84], [3.98, 1.42, 10.35], [10.43, 8.8, 6.17], [0.13, 4.04, 1.36], [9.78, 4.18, 3.92], [0.06, 7.99, 8.98], [10.43, 3.42, 6.65], [1.82, 9.52, 8.19], [2.72, 3.65, 9.67], [4.26, 6.03, 10.56], [9.05, 6.45, 5.72], [0.57, 9.42, 2.5], [3.23, 4.99, 7.11], [2.44, 4.74, 4.5], [6.79, 6.06, 0.86]], "O": [[7.71, 5.89, 3.32], [0.1, 7.24, 3.92], [0.74, 6.81, 1.6], [10.04, 5.52, 8.35], [2.55, 0.41, 1.77], [6.6, 9.61, 10.47], [10.6, 2.32, 10.12], [3.54, 1.98, 5.47], [3.47, 7.15, 5.19], [2.46, 1.6, 8.12], [4.49, 10.71, 6.76], [2.2, 8.83, 0.2], [8.51, 10.41, 3.74], [9.29, 1.89, 2.66], [4.17, 9.14, 1.87], [5.23, 3.74, 5.62], [9.57, 6.11, 0.01], [7.59, 4.35, 5.28], [4.86, 8.65, 8.55], [8.16, 3.87, 1.68], [8.8, 0.11, 9.95], [6.54, 8.16, 2.54], [8.15, 7.23, 8.63], [1.39, 5.68, 10.19], [3.66, 3.11, 3.16], [6.94, 1.85, 4.21], [5.95, 5.48, 7.47], [2.66, 4.59, 1.44]], "Si": [[4.81, 4.39, 7.05], [5.51, 9.44, 7.25], [3.39, 0.32, 5.5], [3.27, 4.77, 2.98], [1.47, 9.97, 1.26], [2.62, 2.95, 4.48], [1.48, 0.39, 7.52], [9.61, 6.77, 9.25], [0.84, 8.28, 7.38], [8.44, 1.29, 3.98], [10.55, 7.88, 2.44], [9.5, 2.0, 7.03], [5.38, 1.91, 0.55], [10.24, 0.85, 9.65], [7.6, 7.0, 2.11], [0.24, 5.57, 0.7], [6.81, 2.82, 8.9], [7.22, 4.39, 0.45], [3.64, 2.38, 9.01], [9.62, 3.52, 2.34], [10.54, 3.01, 4.98], [1.1, 9.14, 9.69], [2.89, 5.08, 10.55], [2.65, 5.94, 5.8], [4.13, 10.65, 2.5], [7.21, 0.05, 9.47], [5.16, 5.46, 1.18], [8.65, 5.31, 4.54], [10.54, 7.2, 5.49]], "Y": [[8.25, 4.85, 7.34], [5.97, 6.75, 9.2], [8.16, 8.59, 6.72], [7.65, 9.87, 1.77], [1.67, 2.44, 0.7], [6.13, 3.89, 3.65], [0.25, 10.55, 4.47], [4.35, 9.77, 10.49], [1.19, 4.46, 8.07], [6.04, 1.66, 6.27], [4.88, 8.14, 4.04]]}}, "density": {"method": "The volume that VASP's r²SCAN+rVV10 gave after the learned potential's quench.", "known_error": "It was 4% from the measured density (root mean square) in 45 oxide glasses and dense films.", "g_per_cm3": 3.61}, "thermal_conductivity": {"method": "Calculated by the harmonic theory of Allen and Feldman, in r²SCAN+rVV10 without spin, by our plane-wave PAW DFT code. That relaxed the cell's atoms again at its volume, to 0.003 eV/Å, and found its force constants by perturbation theory, at 500 eV and Γ. They were interpolated to 4×4×4 wavevectors, with the long-ranged forces of the Born charges. A mode's diffusivity sums its couplings to the others by the heat flux, and we gave that sum's delta function a Gaussian's standard deviation of 1.5 meV, which is four spacings of the lower half of the modes. The modes have Bose–Einstein statistics, and the structure is frozen at every temperature. Anharmonicity, the long free paths of sound waves, any electrons' heat and a film's interfaces are left out.", "known_error": "It usually reads low, and it failed its check on films. For about 55 bulk oxide glasses at room temperature, it gave a median 0.8 of the measured value, and 0.65 to 1.1 for eight in ten. About a quarter of those were measured as diffusivities, which we multiplied by our own heat capacities. For 19 oxide and nitride films the median was 0.8 too, but that range was 0.5 to 1.6, and it predicted the changes between one laboratory's films no better than assuming none. In–Zn and In–Ga–Zn oxides read 0.45 to 0.75, and no oxide of Hf or Zr could be checked. Other temperatures are nearly unchecked, and the cold values can be much lower still, as Si₃N₄'s was at 100 K.", "at_300_k_w_per_m_k": 0.896, "along_x_y_and_z_at_300_k_w_per_m_k": [0.967, 0.703, 1.02], "by_temperature_w_per_m_k": {"100 K": 0.399, "150 K": 0.584, "200 K": 0.72, "250 K": 0.821, "300 K": 0.896, "400 K": 0.998, "500 K": 1.06, "600 K": 1.1}}, "dielectric_response": {"method": "Perturbation theory in r²SCAN+rVV10 by our DFT code, on a shifted 2×2×2 mesh, with the ions' part from the harmonic modes at Γ. One soft mode can dominate that part in a cell.", "known_error": "These weren't themselves checked against measurements. In 356 oxide cells both constants were a median 2% above those of a method in VASP, whose static constant erred by about 25% against measured oxides. That one was 1.6 to 1.8 times too high for five of nine films with much La or Zr, and only 0.4 to 0.6 of the four highest measured constants, those of Nb₂O₅, SrTa₂O₆, LaLuO₃ and a bismuth borate.", "electronic_dielectric_constant": 3.71, "static_dielectric_constant": 11.1, "mean_born_charges_e": {"N": -2.4, "O": -2.08, "Si": 3.17, "Y": 3.71}}, "run_times": ["r²SCAN+rVV10 relaxation, perturbation theory with a field and Allen–Feldman sums in our DFT code (99 atoms): 388 s on 16 vCPUs (AMD EPYC)."]}